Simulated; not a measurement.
{"formula": "Gd2O3", "space_group": "Ia-3", "property": "magnetic ground state among collinear orders", "method": {"name": "r²SCAN", "program": "dft", "known_error": "On compounds whose moments are Gd's in our tests, it told rightly whether a magnet has a net moment or is an antiferromagnet in 74 of 88, and gave a net moment to 14 of the 68 antiferromagnets."}, "notes": ["The moments are spins alone, and a site's is that within a sphere whose radius is about 0.4 of its atom's shortest bond.", "A label such as Gd1 counts that element's sites, in the structure's order.", "The gap in r²SCAN is typically 20 to 30% too narrow, by our tests."], "caution": "Some of these results are doubtful; see the notes after them.", "values": {"magnetic_order": "ferrimagnetic", "kind_of_order_is_decided_in_this_method": false, "net_moment_μB_per_formula_unit": 0.0, "site_moments_μB": {"Gd1": 6.86, "Gd2": [6.85, -6.85]}, "list_of_orders": [{"order": "the ground state's order (spins opposed in 2/3 of the Gd1–Gd2 pairs at 3.59 Å, 2/3 at 4.07 Å and none of the Gd1–Gd1 pairs at 5.40 Å)", "energy_meV_per_magnetic_atom": -5.0}, {"order": "spins opposed in half of the Gd1–Gd2 pairs at 3.59 Å, half at 4.07 Å and 2/3 of the Gd1–Gd1 pairs at 5.40 Å", "energy_meV_per_magnetic_atom": -4.9}, {"order": "spins opposed in half of the Gd1–Gd2 pairs at 3.59 Å, half at 4.07 Å and none of the Gd1–Gd1 pairs at 5.40 Å", "energy_meV_per_magnetic_atom": -4.9}, {"order": "spins opposed in all of the Gd1–Gd2 pairs at 3.59 Å, all at 4.07 Å and none of the Gd1–Gd1 pairs at 5.40 Å", "energy_meV_per_magnetic_atom": -3.5}, {"order": "parallel spins", "energy_meV_per_magnetic_atom": 0}]}, "structure": {"cell": {"a": 10.801}, "sites": [["Gd", "8a", 0, 0, 0], ["Gd", "24d", 0.2814, 0, 0.25], ["O", "48e", 0.0993, 0.1408, 0.6293]], "relaxed_in": "r²SCAN", "starting_structure": "a measured one from the Crystallography Open Database"}, "ground_state": {"method": "r²SCAN", "program": "dft", "energy_above_hull_meV_per_atom": 0}, "notes_on_the_results": {"notes": ["By their coarse meshes of k-points, the list's energies can be several meV off.", "The magnetic order is undecided, since the lowest states are too close to rank with confidence. One of them has a net moment of 3.5 μB per formula unit, and the values are for another. Its opposed Gd moments are equal, as in an antiferromagnet, and it counts as ferrimagnetic only because no symmetry relates their sites. Spins are opposed in 2/3 of the Gd1–Gd2 pairs at 3.59 Å and in 2/3 of the Gd2–Gd2 pairs at 3.60 Å.", "This is the lowest state found from 54 collinear starts. The list's distances and energies, per Gd, are from rougher runs with fewer k-points, on the structure relaxed from parallel spins. With the full k-points, and relaxed only where that promised a gain, this state lies 5.0 meV per Gd below parallel spins. The list leaves out further states, from −4.9 up."]}}